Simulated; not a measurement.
{"property": "binding of a point defect to a dislocation", "host": "ZnO", "host_structure": "wurtzite", "dislocation": "perfect basal screw dislocation", "burgers_vector": "1/3⟨11-20⟩, 3.24 Å long", "line": "⟨11-20⟩", "form": "shuffle set, in the middle of a six-membered ring (rings as seen along the line)", "defect": "Sn in place of Zn", "series": ["Substitutes for Zn, and its vacancy, at the perfect basal screw dislocation (shuffle set) in ZnO, by defect", "Sn in place of Zn at the dislocations of ZnO, by dislocation"], "definition": "The defect's energy in the perfect crystal less that at its best place found at the core, each over the same cell without it, so that a positive value means attraction. The defect is defined by the atoms added and removed, and may take any shape. The main value has the Fermi level at the middle of each method's own gap, and on each side the charge that HSE06 makes stable there, among those found. The cores' own bands keep their filling.", "cell": "A periodic cell of 576 atoms, 12.9 Å long along the line, has two straight dislocations of opposite sign. Each lies 16 Å from the nearest other, and the cell was strained to cancel its mean stress, except along the line. They were begun undissociated, and the cell is too small for widely split partials. One dislocation takes the defect.", "method": "Plane-wave PAW DFT in our DFT code, at 0 K, with no vibrations or spin–orbit coupling. Every run has a cutoff of 330 eV (the middle of its fade, and below the program's default for many elements) and Gaussian smearing of 0.01 eV. r²SCAN relaxed the structures, at its own lattice. The values in HSE06 and a dielectric-dependent r²SCAN hybrid (23.0% exact exchange, which is 1/ε∞ in r²SCAN) are single points on those. Each supercell's energy follows our DFT code's search for lower electronic states, magnetic ones included. The reference is a perfect supercell of 576 atoms with the same length along the line. Forces are under 0.02 eV/Å, at the k-point (¼, ¼, ¼). Charged cells have Kumagai and Oba's correction, with r²SCAN's static permittivity (a mean of 9.1), and the two cells are aligned by the potential at the atoms farthest from the cores. A charge counts only where our own test finds its carriers bound to the defect, and not spread through the cell or along a core. A carrier that only a hybrid's own relaxation would trap is missed.", "search": "At the core the learned potential PET-MAD made 57 relaxations, from unlike sites and from random leaps. At each charge of the main search another learned potential relaxed 37 starts. DFT relaxed 20 structures: the lowest of those and some sites picked for their strain or bonding, and at other charges its own lowest and some with a bond opened. The perfect crystal was searched likewise, with 11 in DFT.", "known_errors": "This kind of calculation missed its small check against measurements. In Si, r²SCAN binds neutral O 44% and neutral B 90% more strongly than measured, and neutral Au 53% more weakly, though measurements average over sites. A weaker check of sites, mostly against images of nitride alloys, passed with 9 of 10: in eight cases in GaN, AlN and diamond (four from one experiment) r²SCAN puts the solute on the observed side of the core, as its size alone would, and in GaN it picks the dislocation that gathers more Al, but not the one that gathers more Mg. Binding energies in other hosts, and the charge levels, are unchecked. In 15 repeats, a cell with 1.8 times the atoms changed r²SCAN's binding by 0.025 eV (3%) on average, and by up to 0.08 eV (20%) for a charged dopant in GaAs. In 5, a longer line changed it by 0.016 eV (1%) on average. In 29 random cases, two searches from different seeds, one twice as wide and neither with exchanges of atoms, gave main values within 0.05 eV in 25. For a vacancy and an interstitial in SiC they differed by 0.6 and 0.7 eV (19 and 66%). In 6 cases the energy at some charge differed by over 0.1 eV, so the other charges and the levels are less sure. On 67 bindings in 14 semiconductors, r²SCAN in VASP differed by 0.024 eV (2%) on average, and at most by 0.18 eV (43%), for Cu in InP. That leaves out five in which VASP ended in another spin state, and those in which it gave no value. In 58 tests of r²SCAN, PBEsol and RPBE on small cells, these settings gave forces within 0.5% of those at 600 eV with the default cores.", "doubts": ["Some of these results are doubtful; see the notes after them."], "charge": {"at_the_core": 2, "in_the_perfect_crystal": 2}, "binding_energy_eV": {"r²SCAN": 0.42, "HSE06": 0.45, "dielectric-dependent r²SCAN hybrid": 0.48}, "agreement": "All find attraction. They span 0.06 eV, or 13% of their mean size.", "by_charge": {"+2": {"r²SCAN at the core": "5 O at 2.01–2.15 Å, 0.0 μB", "r²SCAN in the perfect crystal": "4 O at 1.97–1.99 Å, 0.0 μB", "binding_eV": {"r²SCAN": 0.42, "HSE06": 0.45}}, "+1": {"r²SCAN at the core": "4 O at 2.02–2.08 Å, 1.0 μB, and metastable, as freeing carriers to a band gains 0.12 eV", "r²SCAN in the perfect crystal": "4 O at 1.99–2.01 Å, 1.0 μB"}, "0": {"r²SCAN at the core": "4 O at 2.05–2.20 Å, 0.0 μB, and metastable, as freeing carriers to a band gains 0.08 eV", "r²SCAN in the perfect crystal": "4 O at 2.01–2.02 Å, 0.0 μB, and metastable, as freeing carriers to a band gains 0.13 eV"}, "−2": {"r²SCAN at the core": "leaves electrons in a band", "r²SCAN in the perfect crystal": "leaves electrons in a band"}}, "charge_levels": {"about": "Transitions between the charges that count, in eV above the perfect crystal's valence edge, so with no shallow, hydrogen-like ones. HSE06 has only the charges that r²SCAN makes stable in or near its gap, at the core or in the crystal. The core's are given only within the window in which the clean core stays neutral, as judged by the clean array's bands and by opening a bond to trap two carriers, with like trials of one.", "r²SCAN": {"crystal's_gap": 1.26, "in_the_perfect_crystal": {"+2/+1": 1.22}, "window": [0.01, 1.19], "at_the_core": "none found", "binding_eV_with_the_Fermi_level_at_the_window's_ends": [0.42, 0.42]}, "HSE06": {"crystal's_gap": 2.54, "in_the_perfect_crystal": {"+2/+1": 2.31}, "window": [0.03, 2.46], "at_the_core": {"+2/0": 2.32}, "binding_eV_with_the_Fermi_level_at_the_window's_ends": [0.45, 0.58]}}, "by_place": {"about": "r²SCAN's binding at each unlike place that it relaxed, with the charge 0 there and in the perfect crystal. It leaves out 3 where the defect didn't hold that charge or the other dislocation changed, which may be lower.", "columns": ["x from the core's middle (Å)", "y", "the clean site's volume (% over the crystal's)", "nearest atoms", "binding (eV)"], "rows": [[-0.9, 1.6, -1.4, "4 O at 2.05–2.20 Å", 0.43], [0.8, -0.9, -0.4, "4 O at 2.04–2.07 Å", 0.39], [-1.9, -0.8, -2.4, "4 O at 2.06–2.25 Å", 0.39], [-0.9, -3.5, 0.2, "4 O at 2.00–2.01 Å", 0.25], [3.7, -0.9, -0.4, "4 O at 1.98–2.02 Å", 0.22], [7.4, -8.8, -0.2, "4 O at 2.00–2.01 Å", 0.05, "between the dislocations"]]}, "structures_in_r²SCAN": {"about": "Of the main states. Atoms are given in Å from the guest, with z along the line, and at the core y normal to (0001). The crystal's nearest neighbours are 1.97 Å apart. A Löwdin charge depends on its basis, and suits only a comparison of the two places.", "clean_core": {"period_ang": 3.24, "in_6.47_ang_of_line": {"rings_of_3_4_5_or_7_atoms": {}, "atoms_without_their_four_usual_neighbours": {}}, "shortest_and_longest_bonds_ang": {"Zn–O": [1.96, 2.06]}, "least_and_greatest_bond_angle_deg": [88, 132]}, "at_the_core": {"ang_from_the_core's_middle": 4.0, "clean_site's_Voronoi_volume_percent_over_the_crystal's": -0.1, "clean_site's_neighbours": {"O": 4}, "electron's_potential_energy_at_the_clean_site_over_the_far_atoms'_eV": -0.12, "nearest_atoms": "5 O at 2.01–2.15 Å", "ang_off_its_site": 0.3, "host_atoms_that_moved_over_0.3_bonds": 1, "Lowdin_charge_e": 1.56, "moment_added_to_the_cell_muB": 0.0, "charge_correction_eV": 0.37, "atoms": ["Sn 0.00 0.00 0.00", "O 1.01 -0.25 1.72", "O -1.94 -0.25 0.47", "O 1.04 -0.27 -1.69", "O 0.01 2.06 0.04", "O -0.03 -2.15 -0.07", "Zn 1.05 -2.32 1.62", "Zn -1.93 -2.32 0.68", "Zn 0.97 -2.36 -1.85", "Zn -2.89 0.34 -1.24", "O -1.78 -0.34 -2.72", "Zn 2.95 0.35 1.45", "Zn 0.00 0.32 -3.31", "Zn -0.01 0.34 3.38", "Zn 0.97 2.89 -1.59", "Zn -1.87 2.89 0.36", "Zn 0.96 2.88 1.69", "Zn 2.95 0.35 -1.85"]}, "in_the_perfect_crystal": {"nearest_atoms": "4 O at 1.97–1.99 Å", "ang_off_its_site": 0.07, "host_atoms_that_moved_over_0.3_bonds": 0, "Lowdin_charge_e": 1.56, "moment_added_to_the_cell_muB": 0.0, "charge_correction_eV": 0.39, "atoms": ["Sn 0.00 0.00 0.00", "O 1.88 -0.58 0.00", "O -0.94 -0.58 -1.63", "O -0.94 -0.58 1.63", "O 0.00 1.99 0.00", "O 0.00 -3.06 0.00", "Zn -0.97 -2.67 -1.67", "Zn -0.97 -2.67 1.67", "Zn 1.93 -2.67 0.00", "Zn 0.03 0.07 -3.34", "Zn 0.03 0.07 3.34", "Zn -0.97 2.73 1.69", "Zn -0.97 2.73 -1.69", "Zn 1.95 2.73 0.00", "Zn 2.89 0.07 1.70", "Zn 2.89 0.07 -1.70", "Zn -2.92 0.08 -1.65", "Zn -2.92 0.08 1.65"]}}, "notes_on_the_results": {"doubts": ["Atoms over two bonds from the defect moved by up to 0.5 Å, so the core has shifted or been rebuilt, and the value holds for one defect in each 13 Å of line."]}, "run_times": ["r²SCAN relaxation of the host alone in the dipole's cell, with a search for lower electronic states, in our DFT code (576 atoms): 30 s on one H100.", "a search of a defect's sites and shapes, with the learned potential PET-MAD, 2 runs (576 atoms): 259 to 261 s each on 16 vCPUs (Intel Xeon).", "r²SCAN relaxation of the defect in the dipole's cell, with a search for lower electronic states, in our DFT code, 20 runs (576 atoms): 30 to 85 s each on one H100.", "relaxations with a learned potential, and not DFT, 8 runs (576 atoms): 5 to 17 s each on one shared H100.", "r²SCAN relaxation of the host after the guest has left, in the dipole's cell, with a search for lower electronic states, in our DFT code (576 atoms): 36 s on one H100.", "HSE06 single point of the defect in the dipole's cell, with a search for lower electronic states, in our DFT code, 3 runs (576 atoms): 66 to 133 s each on one H100.", "HSE06 single point of the host alone in the dipole's cell, with a search for lower electronic states, in our DFT code (576 atoms): 65 s on one H100.", "r²SCAN relaxation of carriers that the clean core traps, in the dipole's cell, with a search for lower electronic states, in our DFT code, 4 runs (576 atoms): 35 to 72 s each on one H100.", "dielectric-dependent r²SCAN hybrid single point of the defect in the dipole's cell, with a search for lower electronic states, in our DFT code (576 atoms): 85 s on one H100.", "dielectric-dependent r²SCAN hybrid single point of the host alone in the dipole's cell, with a search for lower electronic states, in our DFT code (576 atoms): 84 s on one H100.", "r²SCAN relaxation of the host alone in the perfect supercell, with a search for lower electronic states, in our DFT code (576 atoms): 26 s on one H100.", "r²SCAN relaxation of the defect in the perfect supercell, with a search for lower electronic states, in our DFT code, 11 runs (576 atoms): 29 to 63 s each on one H100.", "HSE06 single point of the defect in the perfect supercell, with a search for lower electronic states, in our DFT code, 3 runs (576 atoms): 62 to 80 s each on one H100.", "HSE06 single point of the host alone in the perfect supercell, with a search for lower electronic states, in our DFT code (576 atoms): 68 s on one H100.", "dielectric-dependent r²SCAN hybrid single point of the defect in the perfect supercell, with a search for lower electronic states, in our DFT code (576 atoms): 85 s on one H100.", "dielectric-dependent r²SCAN hybrid single point of the host alone in the perfect supercell, with a search for lower electronic states, in our DFT code (576 atoms): 78 s on one H100."]}